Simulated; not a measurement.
{"series": "Selective deposition: SiH₂Cl₂ [dichlorosilane], with no inhibitor, on two surfaces. The first is each member in turn, and the second is amorphous Al₂O₃ with 7.2 OH per nm²", "what_changes": "the first surface", "about": "These values are gathered from the members' own records, and the series may have further members that aren't given here. A pair of members is compared in the methods that have both. The methods disagree on it if two put it in opposite orders, each by more than any stated margin, and it's otherwise too close to tell if one is within that margin. Signs are counted likewise. A percentage is null where the mean size is within the margin. Agreement between methods doesn't show that they're right.", "quantities": [{"quantity": "log₁₀ of the precursor's uptake on the first surface over that on the second, at 250 °C", "methods_and_checks": ["Plane-wave PAW DFT, on periodic slabs. Learned potentials quenched any glass and proposed the poses and paths, and r²SCAN+rVV10 refined the lowest, so it gives the structures, bond lengths and charges. The other functionals' energies are single points on those structures, with hybrids only where the slab has a gap. A lower pose or path may exist, and only a few sorts of first reaction were searched. Rates are by transition-state theory, with the precursor at 10 Pa, and some vibrations only estimated. They can't exceed the collisions, so methods that reach that limit agree whatever their barriers. The precursor's uptake is how often an empty site gains it for at least a second. Where the bound molecule stays that long, every collision is assumed to count, less any that a calculated saddle before that state turns back. Otherwise it's the collisions times the chance of its likeliest reaction that leaves its central atom there. It has a range where a product can fall back or carry that atom off, or where the whole molecule, if it ignored its neighbours, would fill most sites but leaves within a second, as the further step that uses that state up takes a second or no time. Where r²SCAN+rVV10 has a by-product leave within that second, its calculated exit is the further step, and gives no range. A method that gives a member such a range has no value for it, so the tallies leave it out, and can overstate the agreement. An H that splits off on a metal is assumed not to return. rev-vdW-DF2 and optB88-vdW are close kin, so their agreement shows little. A star marks what is bound to the surface, and ·H a molecule or ligand that has taken up a hydrogen. This method's transition states missed our check against measurements: r²SCAN+rVV10 put 18 of 19, mostly of small molecules on silicon and metals, lower against the gas than experiments do, and was off by 0.38 eV on average (76% of their mean size, or 3.7 decades in a rate at 250 °C), and rev-vdW-DF2 by 0.30 eV (59%). A second check judged r²SCAN+rVV10's mean errors by pass marks that we fixed beforehand. Its measurements are mostly of small molecules, and its desorptions mostly of weakly bound ones, near 200 K. The 55 free-energy barriers to desorption from metals were 22% off, mostly too high, which passes, but is no better than guessing one value for all (rev-vdW-DF2 was 30% off, mostly too low, and misses). Without Au and Ag r²SCAN+rVV10's error is 32%, which would miss. The 31 on bare oxides and graphite were 18% off, which passes (rev-vdW-DF2 was 29% off, and misses). The 20 prefactors of desorption were 1.5 decades off, mostly too high, which only just passes, but is no better than guessing one value for all. The 16 free-energy barriers to a first reaction on metals were 26% off, mostly too low, which misses (rev-vdW-DF2 was 26% off, mostly too low, and misses). The 14 free-energy barriers to a layer's decomposition on metals were 51% off, mostly too high, which misses, and is no better than guessing one value for all (rev-vdW-DF2 was 50% off, and misses). The worst was four times too high, in a perfect layer that left its fragments no free site, and 3 more layers gave no value. The 10 chances that a precursor reacts at a collision were 4.2 decades off, too high in 8, which misses, and is no better than guessing one value for all (rev-vdW-DF2 was 4.0 decades off, too high in 8, and misses). About half of those references are our estimates from the dose that saturates a face, whereas the calculation is for its best site. The 12 chances that H₂ or CH₄ reacts at a collision with a metal were 1.6 decades off, too high in 12, which passes (rev-vdW-DF2 was 1.0 decades off, too high in 10, and passes). The 43 full layers' densities were 27% off, which misses. On metals the outcome was right for 42 of 43 molecules that react on heating, and 18 of 27 that leave whole, which misses. Another 5 of its slowest cases hadn't ended. No rate was checked for a precursor of Mo, Ru or Hf, on a native oxide, or for any precursor on a layer. Such calculations failed our test of whether they predict a measured selectivity. A kinetic rule, which we fixed beforehand, turned their energies into a call of growth on one surface, on the other, or with no selectivity. It was right for 22 of 50 published cases (44%), where always saying “no selectivity” is right for 25. Of the 25 selective cases it got 6 and had 3 backwards, and it called 9 of the other 25 selective. Where all the functionals agreed it was right for 19 of 38. On 24 further cases it got 11, as does that same guess. This tests the slabs, the energies and that rule together, and says nothing of any one energy's accuracy. The simpler comparisons of rates that are given here weren't tested themselves, and neither they nor the methods' agreement should be read as a forecast of whether or where a film grows. Each surface is one small, ideal patch, which is taken to stay as it is. A rate is that of the most reactive site that was found, however scarce, so a face with few such sites can seem as reactive as one with many. Steps, grain boundaries, dirt, later reactions, the precursor's decomposition in the gas and the growth of nuclei are left out, so a ratio of first steps' rates isn't a film's selectivity."], "members": [{"member": "Ge(100)-(2×1), with one H on each dimer atom", "note": "By r²SCAN+rVV10, on H-terminated Ge the precursor is taken up by reacting (Ge–H* + SiH₂Cl₂ → Ge–SiH₂Cl* + HCl), at under 10^-10 s⁻¹. On H-terminated Ge every H is taken to stay, but some may leave as H₂ at this temperature, and the uptake at the freed atoms, which is left out, could be far faster and so overturn any lead of the other face's. On Al₂O₃ the precursor is taken up by reacting (O–H* + SiH₂Cl₂ → O–SiH₂Cl* + HCl), at very roughly 10^4 s⁻¹. On Al₂O₃ the top is approximate, so the rate is rough. On Al₂O₃ part of that reaction's way has no calculated top, so the rate may be too high. Its calculated uptake is at least tenfold faster on Al₂O₃ by all 5 methods. Its binding on Al₂O₃ has these doubts. One of the face's protons moved to, or well towards, another atom under the bound molecule. The binding includes that, and no barrier to it was searched for. Its reaction on Al₂O₃ has these doubts. Its saddle is DFT's version of a proposed path's top, and wasn't joined to the reactants and the product, so a higher one may lie on the way. Our H-terminated Ge(100) is taken to keep all its H, but a dimer's loss of H₂ costs only 1.3 eV on average in r²SCAN+rVV10. So a hot face has some bare dimers, whose reactions are left out, and can outweigh those that are given."}, {"member": "Si₀.₅Ge₀.₅(100)-(2×1), with one Cl on each dimer atom", "note": "By r²SCAN+rVV10, on Cl-terminated SiGe the precursor is taken up by reacting (SiH₂Cl₂ → SiH₂Cl* + Cl*, opening one of the face's Si–Ge bonds), at under 10^-10 s⁻¹. On Cl-terminated SiGe that reaction may have an easier way than the one that is given, so the rate may be too low. On Al₂O₃ the precursor is taken up by reacting (O–H* + SiH₂Cl₂ → O–SiH₂Cl* + HCl), at very roughly 10^4 s⁻¹. On Al₂O₃ the top is approximate, so the rate is rough. On Al₂O₃ part of that reaction's way has no calculated top, so the rate may be too high. Its calculated uptake is at least tenfold faster on Al₂O₃ by all 5 methods. Its reaction on Cl-terminated SiGe has these doubts. A path with a saddle 0.20 eV lower was passed over, for its poorer product or its other stages. Its binding on Al₂O₃ has these doubts. One of the face's protons moved to, or well towards, another atom under the bound molecule. The binding includes that, and no barrier to it was searched for. Its reaction on Al₂O₃ has these doubts. Its saddle is DFT's version of a proposed path's top, and wasn't joined to the reactants and the product, so a higher one may lie on the way."}, {"member": "Si₀.₅Ge₀.₅(100)-(2×1), with one H on each dimer atom", "note": "By r²SCAN+rVV10, on H-terminated SiGe the precursor is taken up by reacting (Ge–H* + SiH₂Cl₂ → Ge–SiH₂Cl* + HCl), at under 10^-10 s⁻¹. On H-terminated SiGe every H is taken to stay, but some may leave as H₂ at this temperature, and the uptake at the freed atoms, which is left out, could be far faster and so overturn any lead of the other face's. On Al₂O₃ the precursor is taken up by reacting (O–H* + SiH₂Cl₂ → O–SiH₂Cl* + HCl), at very roughly 10^4 s⁻¹. On Al₂O₃ the top is approximate, so the rate is rough. On Al₂O₃ part of that reaction's way has no calculated top, so the rate may be too high. Its calculated uptake is at least tenfold faster on Al₂O₃ by all 5 methods. Its binding on Al₂O₃ has these doubts. One of the face's protons moved to, or well towards, another atom under the bound molecule. The binding includes that, and no barrier to it was searched for. Its reaction on Al₂O₃ has these doubts. Its saddle is DFT's version of a proposed path's top, and wasn't joined to the reactants and the product, so a higher one may lie on the way. Our H-terminated SiGe(100) is taken to keep all its H, but a dimer's loss of H₂ costs only 1.7 eV on average in r²SCAN+rVV10. So a hot face has some bare dimers, whose reactions are left out, and can outweigh those that are given."}, {"member": "bare Si₀.₅Ge₀.₅(100), with buckled dimers (p(2×2))", "note": "By r²SCAN+rVV10, on bare SiGe the precursor is taken up by reacting (SiH₂Cl₂ → SiH₂Cl* + Cl*), at about 10^2 s⁻¹. On bare SiGe that reaction may have an easier way than the one that is given, so the rate may be too low. On bare SiGe a reaction whose path wasn't found could be faster. On Al₂O₃ the precursor is taken up by reacting (O–H* + SiH₂Cl₂ → O–SiH₂Cl* + HCl), at very roughly 10^4 s⁻¹. On Al₂O₃ the top is approximate, so the rate is rough. On Al₂O₃ part of that reaction's way has no calculated top, so the rate may be too high. Its calculated uptake is at least tenfold faster on Al₂O₃ by r²SCAN+rVV10, rev-vdW-DF2 and optB88-vdW, but within tenfold on the two by HSE06-D3(BJ). It's over 1 s⁻¹ on both by all 4 methods. Its binding on bare SiGe has these doubts. The search for poses also met a reacted state (SiH₂Cl₂ → SiH₂Cl* + Cl*) at about -2.0 eV in r²SCAN+rVV10, below the bound molecule and every product on the surface that is given. No path to it is given, so the molecule may be held more firmly than these values and rates suggest. Scissions were searched for within a row of dimers. One across the trough between two rows is given only if a pose fell that way, and its top might be lower, as one molecule's was by 0.25 eV. Its reaction on bare SiGe has these doubts. Its binding on Al₂O₃ has these doubts. One of the face's protons moved to, or well towards, another atom under the bound molecule. The binding includes that, and no barrier to it was searched for. Its reaction on Al₂O₃ has these doubts. Its saddle is DFT's version of a proposed path's top, and wasn't joined to the reactants and the product, so a higher one may lie on the way.", "r²SCAN+rVV10": -1.8, "rev-vdW-DF2": -1.0, "optB88-vdW": -1.8, "HSE06-D3(BJ)": -0.5}]}, {"quantity": "the precursor's binding energy on the first clean surface less that on the second, in eV, which is negative where the first binds it more strongly", "methods_and_checks": ["Plane-wave PAW DFT, on periodic slabs. Learned potentials quenched any glass and proposed the poses and paths, and r²SCAN+rVV10 refined the lowest, so it gives the structures, bond lengths and charges. The other functionals' energies are single points on those structures, with hybrids only where the slab has a gap. A lower pose or path may exist, and only a few sorts of first reaction were searched. This method's transition states missed our check against measurements: r²SCAN+rVV10 put 18 of 19, mostly of small molecules on silicon and metals, lower against the gas than experiments do, and was off by 0.38 eV on average (76% of their mean size, or 3.7 decades in a rate at 250 °C), and rev-vdW-DF2 by 0.30 eV (59%). A second check judged r²SCAN+rVV10's mean errors by pass marks that we fixed beforehand. Its measurements are mostly of small molecules, and its desorptions mostly of weakly bound ones, near 200 K. The 55 free-energy barriers to desorption from metals were 22% off, mostly too high, which passes, but is no better than guessing one value for all (rev-vdW-DF2 was 30% off, mostly too low, and misses). Without Au and Ag r²SCAN+rVV10's error is 32%, which would miss. The 31 on bare oxides and graphite were 18% off, which passes (rev-vdW-DF2 was 29% off, and misses). The 20 prefactors of desorption were 1.5 decades off, mostly too high, which only just passes, but is no better than guessing one value for all. The 16 free-energy barriers to a first reaction on metals were 26% off, mostly too low, which misses (rev-vdW-DF2 was 26% off, mostly too low, and misses). The 14 free-energy barriers to a layer's decomposition on metals were 51% off, mostly too high, which misses, and is no better than guessing one value for all (rev-vdW-DF2 was 50% off, and misses). The worst was four times too high, in a perfect layer that left its fragments no free site, and 3 more layers gave no value. The 10 chances that a precursor reacts at a collision were 4.2 decades off, too high in 8, which misses, and is no better than guessing one value for all (rev-vdW-DF2 was 4.0 decades off, too high in 8, and misses). About half of those references are our estimates from the dose that saturates a face, whereas the calculation is for its best site. The 12 chances that H₂ or CH₄ reacts at a collision with a metal were 1.6 decades off, too high in 12, which passes (rev-vdW-DF2 was 1.0 decades off, too high in 10, and passes). The 43 full layers' densities were 27% off, which misses. On metals the outcome was right for 42 of 43 molecules that react on heating, and 18 of 27 that leave whole, which misses. Another 5 of its slowest cases hadn't ended. No rate was checked for a precursor of Mo, Ru or Hf, on a native oxide, or for any precursor on a layer. These are calculated steps on ideal slabs, and no forecast of whether or where a film grows, even where the methods agree. A rule that we built on such steps called 22 of 50 published cases of selective deposition rightly (44%), where always saying “no selectivity” gets 25."], "members": [{"member": "Ge(100)-(2×1), with one H on each dimer atom", "note": "Its binding on Al₂O₃ has these doubts. One of the face's protons moved to, or well towards, another atom under the bound molecule. The binding includes that, and no barrier to it was searched for. Our H-terminated Ge(100) is taken to keep all its H, but a dimer's loss of H₂ costs only 1.3 eV on average in r²SCAN+rVV10. So a hot face has some bare dimers, whose reactions are left out, and can outweigh those that are given.", "r²SCAN+rVV10": 0.81, "rev-vdW-DF2": 0.69, "optB88-vdW": 0.7, "HSE06-D3(BJ)": 0.8, "ωB97M-V": 0.74}, {"member": "Si₀.₅Ge₀.₅(100)-(2×1), with one Cl on each dimer atom", "note": "Its binding on Al₂O₃ has these doubts. One of the face's protons moved to, or well towards, another atom under the bound molecule. The binding includes that, and no barrier to it was searched for.", "r²SCAN+rVV10": 0.86, "rev-vdW-DF2": 0.72, "optB88-vdW": 0.75, "HSE06-D3(BJ)": 0.93, "ωB97M-V": 0.87}, {"member": "Si₀.₅Ge₀.₅(100)-(2×1), with one H on each dimer atom", "note": "Its binding on Al₂O₃ has these doubts. One of the face's protons moved to, or well towards, another atom under the bound molecule. The binding includes that, and no barrier to it was searched for. Our H-terminated SiGe(100) is taken to keep all its H, but a dimer's loss of H₂ costs only 1.7 eV on average in r²SCAN+rVV10. So a hot face has some bare dimers, whose reactions are left out, and can outweigh those that are given.", "r²SCAN+rVV10": 0.81, "rev-vdW-DF2": 0.65, "optB88-vdW": 0.68, "HSE06-D3(BJ)": 0.79, "ωB97M-V": 0.77}, {"member": "bare Si₀.₅Ge₀.₅(100), with buckled dimers (p(2×2))", "note": "Its binding on bare SiGe has these doubts. The search for poses also met a reacted state (SiH₂Cl₂ → SiH₂Cl* + Cl*) at about -2.0 eV in r²SCAN+rVV10, below the bound molecule and every product on the surface that is given. No path to it is given, so the molecule may be held more firmly than these values and rates suggest. Scissions were searched for within a row of dimers. One across the trough between two rows is given only if a pose fell that way, and its top might be lower, as one molecule's was by 0.25 eV. Its binding on Al₂O₃ has these doubts. One of the face's protons moved to, or well towards, another atom under the bound molecule. The binding includes that, and no barrier to it was searched for.", "r²SCAN+rVV10": 0.66, "rev-vdW-DF2": 0.52, "optB88-vdW": 0.56, "HSE06-D3(BJ)": 0.61}]}]}